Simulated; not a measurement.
{"formula": "RbMnVI6", "space_group": "C2", "property": "refractive index and optical absorption", "method": {"name": "r²SCAN+U+rVV10 by independent particles, moved to HSE06's gap, without excitons, local fields, phonons or spin–orbit coupling", "program": "dft", "known_error": "We have no test on magnets, and in our tests on 54 other crystals with direct gaps over 1.2 eV, it missed the refractive index measured below the gap by 3% on average."}, "notes": ["HSE06 can hold up moments and open a false gap in a compound that is really a metal, as many with one d electron or a mixed valence are.", "The onsets share the error of HSE06's gap. In our tests on 44 magnetic insulators of 3d metals, HSE06 missed the measured gap, mostly an edge of absorption, by 0.7 eV on average, and was usually too wide.", "Coordinates of k are in the reciprocal axes of the conventional cell.", "The remaining notes are on the crystal's structure and ground state.", "In our tests on five chlorides and bromides, the gap in r²SCAN with a U was up to 1.5 eV too narrow.", "With spin–orbit coupling a gap in r²SCAN+U+rVV10 is usually too narrow, so it needn't be nearer the real one than the gap without.", "r²SCAN+U+rVV10 can choose the wrong magnetic order, or give one to a crystal that really has none.", "With a U, an order of the d orbitals can distort a crystal far more than it really does."], "caution": "Some of these results are doubtful; see the notes after them.", "values": {"refractive_index_at_long_wavelengths": 2.06, "electronic_permittivity": 4.23, "refractive_index_at_589_nm": 2.09, "refractive_index_at_589_nm_by_polarisation": {"nearly perpendicular to the bc plane": 1.99, "at 7° from c": 2.12, "along b": 2.19}, "birefringence_at_long_wavelengths": 0.096, "birefringence_at_589_nm": 0.199, "abbe_number": null, "onset_of_direct_absorption_at_1_per_μm_eV": 1.76, "onset_above_band_gap_eV": 0.15, "onset_of_direct_absorption_at_10_per_μm_eV": 3.56, "direct_absorption_at_589_nm_per_μm": 3.4, "efficiency_of_an_ideal_solar_cell_0.5_μm_thick_by_direct_absorption_percent": 24.6}, "structure": {"cell": {"a": 7.357, "b": 12.707, "c": 7.911, "beta": 90.6}, "sites": [["Rb", "2a", 0, 0, 0], ["Mn", "2b", 0, 0.3317, 0.5], ["V", "2b", 0, 0.6687, 0.5], ["I", "4c", 0.1277, 0.5051, 0.7067], ["I", "4c", 0.1767, 0.8118, 0.7061], ["I", "4c", 0.1929, 0.1807, 0.706]], "relaxed_in": "r²SCAN+U+rVV10 (U = 1.7 eV on Mn and 1 eV on V)", "starting_structure": "a calculated one from the Alexandria database"}, "ground_state": {"method": "r²SCAN+U+rVV10", "program": "dft", "energy_above_hull_meV_per_atom": 54, "magnetic_order": "ferromagnetic", "kind_of_order_is_decided_in_this_method": false}, "notes_on_the_results": {"notes": ["Every transition is moved up by 0.90 eV, which makes the least direct gap 1.74 eV, as in HSE06. The band gap in HSE06 is 1.61 eV, and without phonons nothing is absorbed between the two.", "The transition across r²SCAN+U+rVV10's least direct gap, at the zone-boundary point k = (0, 0, 0.5), is weak: its Kane energy 2|p|²/m is 0.03 eV, as a mean over polarisations. The first transition at that point whose mean Kane energy is 1 eV or more lies 2.77 eV higher.", "Some polarisation reaches 1 per μm at 1.74 eV, and at 1.83 eV all of them do, a spread of 0.09 eV. The first polarisation lies at 20° from a and the last at 19° from c, 89° apart.", "Up to 9 eV, the mean ε₂, smoothed by 0.1 eV, has peaks of 0.95 at 1.9 eV, 0.79 at 2.5 eV, 3.5 at 5.2 eV and 5.0 at 8.2 eV.", "Light of 589 nm lies above the direct gap, so the index there is the real part of a complex one, which we haven't tested and which can change fast with the wavelength. The mean index rises by 0.0181 from 656 to 486 nm, for an Abbe number of 60.4, which doesn't count, since the crystal absorbs at or near those wavelengths.", "Sunlight (AM1.5G) offers 25.1 mA/cm² above the band gap of 1.61 eV, of which a film 500 nm thick on a mirror, with no reflection at its front, absorbs 20.5 by direct transitions. With only the radiative loss of a perfect absorber with that gap, a film's efficiency would be 24.6%. That is as uncertain as the absorption near the edge.", "The shift exceeds the gap that it corrects, so the strength of the absorption near the edge is uncertain. Where that absorption is strong, the index is uncertain too, even at long wavelengths. In a magnet one shift for all transitions is crude, and those within an ion's own shell, which colour many such crystals, are missing. If p, d or f levels of I form a band edge, spin–orbit coupling mixes them, which can brighten a weak or forbidden transition, though not one that parity forbids, and can shrink the spread between polarisations.", "Spin–orbit coupling, which is left out, narrows the band gap by an estimated 0.16 eV, and may move the onsets by as much. The absorption at 589 nm could then be much stronger.", "The remaining notes are on the crystal's structure and ground state.", "The crystal's relaxation began in space group P312 with 9 atoms in the primitive cell, and didn't keep that symmetry.", "The magnetic order is undecided, since the lowest states are too close to rank with confidence."]}, "run_times": {"this_property": ["HSE06 single point with band energies (9 atoms, 3×3×3 k-mesh, bands at 6 k-points, spin-polarised): 2.9 min on 16 vCPUs (Intel Xeon).", "r²SCAN+U+rVV10 single point with independent-particle optics (9 atoms, 108 k-points, 145 bands, k·p interpolation between the k-points, spin-polarised): 3.3 min on 16 vCPUs (Intel Xeon).", "r²SCAN+U+rVV10 single point with independent-particle optics (9 atoms, 108 k-points, 1 k-point for the optics, 27 empty bands, spin-polarised): 2.9 min on 16 vCPUs (Intel Xeon).", "Together these used 2.4 vCPU-hours."]}}